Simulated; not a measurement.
{"formula": "YAgTeS", "space_group": "R-3m", "property": "surface energy and band edges", "of": {"face": "(0 0 0 1)", "termination": "Ag, with Te at 1.30 Å beneath it as cut"}, "method": {"name": "r²SCAN+rVV10 on a slab, with HSE06 for the band edges that are marked so", "program": "dft", "known_error": "In our tests on ten faces, ionisation energies were on average 0.4 eV off in HSE06 and 0.8 in r²SCAN, and up to 1.1 and 1.7 too low (MgO), and seven faces' affinities 0.3 and 0.4 eV off on average, and up to 0.9 and 1.2; the surface energy is untested."}, "notes": ["The band edges are the crystal's own, and leave out the face's states in the gap.", "The cut breaks 11.5 Ag–Te (2.83 Å) bonds per nm², besides 17.2 Ag–Ag (3.01 Å) contacts, for the two new faces together.", "The slab is bare and stoichiometric. A learned potential (PET-OMat) chose its cut and starting positions, from which r²SCAN+rVV10 relaxed it, with its middle held. A reconstruction may have been missed.", "The remaining notes are on the crystal's structure and ground state.", "r²SCAN+rVV10 puts Cu's and Ag's filled d levels too high, so such a compound's gap is typically 0.6 to 1.1 eV too narrow, and can close.", "With spin–orbit coupling a gap in r²SCAN+rVV10 is usually too narrow, so it needn't be nearer the real one than the gap without."], "values": {"surface_energy_J_per_m2": 0.6, "ionisation_energy_eV": 4.85, "electron_affinity_eV": 3.11, "ionisation_energy_hse06_eV": 5.0, "electron_affinity_hse06_eV": 2.75, "gap_at_face_eV": 1.34, "filled_surface_states_above_valence_top_eV": 0.41, "tensile_surface_stress_averaged_over_directions_N_per_m": -1.7, "outer_atoms_move_out_from_slab_middle_A": {"Ag": -0.57}}, "structure": {"cell": {"a": 4.49, "c": 34.896}, "sites": [["Ag", "6c", 0, 0, 0.1886], ["Y", "6c", 0, 0, 0.3836], ["Te", "6c", 0, 0, 0.1076], ["S", "6c", 0, 0, 0.3039]], "relaxed_in": "r²SCAN+rVV10", "starting_structure": "a calculated one from the Alexandria database", "slab": {"atoms": 16, "thickness_A": 23.3, "surface_cell": {"a": 4.49, "b": 4.49, "gamma": 120.0}}}, "ground_state": {"method": "r²SCAN+rVV10", "program": "dft", "energy_above_hull_meV_per_atom": 28, "magnetic_order": "none"}, "notes_on_the_results": {"notes": ["The values leave out spin–orbit coupling, which takes the crystal's gap from 1.75 to 1.53 eV, and can move both band edges.", "Another cut of this face gives 0.58 J/m²."]}, "run_times": {"this_property": ["The learned potential PET-OMat, first guess at the structure, which DFT may not use (8 atoms): 13 s on 4 vCPUs (AMD EPYC).", "The learned potential PET-OMat, screening and relaxations of candidate slabs, 3 runs (at most 128 atoms): from 17 s (1 face) to 4.2 min (13 faces) on 16 vCPUs, summing to 5.2 min.", "r²SCAN+rVV10 relaxation in a fixed cell, 6 runs (cell with vacuum): from 6 s (16 atoms, 16 k-points, 4 steps) to 33 s (40 atoms, 8 k-points, 6 steps) on 16 vCPUs, summing to 2.2 min.", "r²SCAN+rVV10 relaxation in a fixed cell, 2 runs (8 atoms, 16 k-points, cell with vacuum, 4 steps): 9 to 11 s each on 4 vCPUs (AMD EPYC).", "r²SCAN+rVV10 single point, 4 runs (10 k-points, cell with vacuum): from 13 s to 21 s (both of those: 24 atoms) on 16 vCPUs (AMD EPYC), summing to 66 s.", "r²SCAN+rVV10 single point, 11 runs: from 5 s (8 atoms, 25 k-points, cell with vacuum) to 25 s (24 atoms, 9 k-points, cell with vacuum) on 4 vCPUs (AMD EPYC), summing to 1.9 min.", "r²SCAN+rVV10 single point with band energies, 4 runs (cell with vacuum): from 5 s (16 atoms, 25 k-points, bands at 16 k-points) to 43 s (40 atoms, 10 k-points, bands at 24 k-points) on 16 vCPUs (AMD EPYC), summing to 93 s.", "r²SCAN+rVV10 single point with band energies, 2 runs (8 atoms, bands at 1 k-point): 5 s (50 k-points) and 5 s (49 k-points) on 4 vCPUs (AMD EPYC).", "HSE06 single point with band energies (8 atoms, 50 k-points, bands at 4 k-points): 42 s on 16 vCPUs (Intel Xeon).", "HSE06 single point, 4 runs (cell with vacuum): from 9 s (8 atoms, 9 k-points) to 49 s (24 atoms, 9 k-points) on 16 vCPUs (AMD EPYC), summing to 94 s.", "Together these used 3.5 vCPU-hours.", "These runs were for 4 cuts of its faces together."]}}